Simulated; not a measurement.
{"formula": "NaMgF3", "space_group": "Pnma", "property": "the elastic constants, and the bulk, shear and Young's moduli", "method": {"name": "small strains, starting from the crystal as relaxed in revPBE", "program": "our DFT code", "run_in": "revPBE", "as_run": ["Our DFT code strained the relaxed crystal, in revPBE."], "in_general": "The cell is strained slightly along each independent direction, its atoms are relaxed, and the elastic constants are read from the stresses, in the ground state's own method and magnetic order. The moduli are Hill's means for a dense polycrystal at 0 K. They say how a perfect crystal gives at first, and nothing of when it yields or breaks. Our DFT code, VASP or ABINIT gives the forces and stresses, and our own scripts fit the constants to them. Outside our DFT code they also relax the atoms, and they correct VASP's stress for its cutoff."}, "notes": ["Our DFT code strained the relaxed crystal, in revPBE."], "structure": {"cell": {"a": 5.654, "b": 7.903, "c": 5.523}, "sites": [["Na", "4c", 0.0432, 0.25, 0.4905], ["Mg", "4a", 0, 0, 0], ["F", "4c", 0.4723, 0.25, 0.5869], ["F", "8d", 0.2066, 0.5453, 0.7046]], "relaxed_in": "revPBE", "starting_structure": "a measured one from the Crystallography Open Database"}, "values": {"bulk_modulus_in_GPa": 60, "shear_modulus_in_GPa": 38, "Young's_modulus_in_GPa": 94}, "notes_on_the_results": {"notes": ["Elastic constants in GPa (atoms relaxed under strains of about 1%, x along a and y in the plane of a and b): C₁₁ = 114, C₁₂ = 34.7, C₁₃ = 37.2, C₂₂ = 112, C₂₃ = 31.1, C₃₃ = 106, C₄₄ = 36.9, C₅₅ = 38.3, C₆₆ = 38.9.", "A polycrystal, by Hill's mean: bulk modulus 59.8 GPa, shear modulus 38.1 GPa, Young's modulus 94.3 GPa, Poisson's ratio 0.24."]}, "run_times": {"this_calculation": ["Our DFT code, revPBE relaxation in a fixed cell for the elastic constants, 6 runs (20 atoms, 72 k-points): from 10 s (4 steps) to 26 s (5 steps) on 16 vCPUs, summing to 86 s.", "Our DFT code, revPBE relaxation in a fixed cell for the elastic constants (20 atoms, 72 k-points, 4 steps): 13 s on 4 vCPUs (AMD EPYC).", "Together these used 24 vCPU-minutes."]}}